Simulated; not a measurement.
{"formula": "SbAsSe3", "space_group": "Pnma", "property": "self-trapping of a carrier as a small polaron", "of": {"carrier": "hole"}, "method": {"name": "r²SCAN+rVV10 supercell at one k-point, searched from several distortions in PBEsol, with the carrier's self-interaction avoided by taking its energy from an orbital of the distorted, neutral cell and its forces from a run with a twentieth of it", "program": "VASP 6.6.1, with our DFT code for the permittivities", "known_error": "In 34 cases in oxides and halides, of which only three were free holes, it agreed with measurement on whether a carrier traps itself."}, "notes": ["A starting distortion around a single atom was calculated for Se, Sb and As.", "Only a few of the crystal's bonds and sites were distorted, so a trap elsewhere isn't ruled out.", "The values leave out spin–orbit coupling.", "The remaining notes are on the crystal's structure and ground state.", "Without spin–orbit coupling, a narrow gap in r²SCAN+rVV10 of a compound of Sb, Te, Hg or Tl can be too wide as well as too narrow."], "structure": {"cell": {"a": 9.62, "b": 3.872, "c": 13.866}, "sites": [["Sb", "4c", 0.0293, 0.25, 0.1361], ["As", "4c", 0.1468, 0.25, 0.555], ["Se", "4c", 0.1656, 0.25, 0.9725], ["Se", "4c", 0.2991, 0.25, 0.7099], ["Se", "4c", 0.5023, 0.25, 0.1199]], "relaxed_in": "r²SCAN+rVV10", "starting_structure": "a calculated one from the Alexandria database"}, "values": {"trapping_energy_eV": 0.0}, "ground_state": {"method": "r²SCAN+rVV10", "program": "our DFT code", "energy_above_hull_meV_per_atom": 14, "magnetic_order": "none"}, "notes_on_the_results": {"notes": ["The supercell has 60 atoms, and its images lie 9.6 Å apart. In that cell, at one mean-value k-point, away from Γ, VASP relaxed seven starting distortions with PBEsol, in which none bound the hole, and then the likeliest of them with r²SCAN+rVV10. In r²SCAN+rVV10, at that k-point, the undistorted cell's highest filled orbital is 78% on Se and 17% on As, counting only what lies within spheres about the atoms.", "No self-trapped hole was found. From the likeliest starting structure it spread too far to count as localised in both functionals, even when the forces that it exerts on the atoms were artificially increased. So the trapping energy is given as 0. A large polaron, wider than the cell, isn't ruled out."]}, "run_times": {"this_property": ["Our DFT code, r²SCAN single point, 2 runs (20 atoms): 14 s (20 k-points) and 42 s (72 k-points) on 4 vCPUs.", "Our DFT code, r²SCAN single point with band energies (20 atoms, 48 k-points, bands at 75 k-points): 3 s on one H100 GPU.", "Our DFT code, r²SCAN single point with band energies, 4 runs (20 atoms, 48 k-points): from 17 s (bands at 17 k-points) to 67 s (bands at 24 k-points) on 4 vCPUs, summing to 2.1 min.", "Our DFT code, r²SCAN DFPT Γ-point phonons, permittivity and Born charges with their ground state (20 atoms, 72 k-points, further k-points of its own for the field's response): 14 s on one H100 GPU."]}}